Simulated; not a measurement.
{"formula": "Y4IrPd3", "space_group": "P4/mmm", "property": "relaxed structure and formation energy", "method": {"name": "r²SCAN", "program": "dft", "known_error": "On alloys and other crystals with few anions or none in our tests, it missed measured formation enthalpies by 0.05 eV per atom and volumes by 1.5% on average. Its competing phases and elements may have used any of our builds. Put on one zero, their energies agreed within 0.13 meV per atom in nine of ten, but about one magnetic run in fifty ended in another state."}, "notes": ["A learned potential took the relaxation's first steps, and DFT finished it. No distortion of lower symmetry was looked for, except any that an order of spins or orbitals brings, so the crystal may be unstable against one.", "The values with spin–orbit coupling rest on a further run, with no atom moved. All the others leave it out.", "The hull is built from a list of measured and predicted phases of these elements, in the same method. Most of those were relaxed by a learned potential and then loosely by DFT, which in a few left the potential's cell as it was.", "In our tests the cohesive energies of 22 transition metals missed by 0.4 eV per atom on average, and a compound carries its elements' errors in proportion.", "The states at the Fermi level are averaged over about 0.1 eV.", "A label such as Y1 counts that element's sites, in the structure's order.", "The formation energy is relative to hcp Y (ferromagnetic in r²SCAN, unlike the real metal; the moments lower that metal by about 40 meV per Y atom), fcc Ir and fcc Pd (ferromagnetic in r²SCAN, unlike the real metal; the moments lower that metal by about 10 meV per Pd atom).", "Our list of phases has no other structure of this formula, so none was compared."], "values": {"formation_energy_eV_per_atom": -0.893, "energy_above_hull_meV_per_atom": 29, "cohesive_energy_eV_per_atom": 5.38, "band_gap_eV": 0.0, "states_at_fermi_level_per_eV_per_atom": 0.55, "unenhanced_sommerfeld_coefficient_mJ_per_K2_per_mol_of_atoms": 1.29, "density_g_per_cm3": 8.56, "volume_Å3_per_atom": 21.02, "magnetic_order": "none", "formation_energy_with_spin_orbit_eV_per_atom": -0.884, "band_gap_with_spin_orbit_eV": 0.0, "states_at_fermi_level_with_spin_orbit_per_eV_per_atom": 0.56, "dimensions_of_bonding": 3, "is_polar": false, "nearest_neighbours_Å": {"Y–Ir": 2.96, "Y–Pd": 3.01}, "neighbours": {"Y1": "4 Ir at 2.96 Å, 4 Pd at 3.05 Å and 6 Y (1 at 3.34, 4 at 3.47 and 1 at 3.56 Å)", "Y2": "8 Pd (4 at 3.01 and 4 at 3.03 Å) and 6 Y (4 at 3.47, 1 at 3.55 and 1 at 3.56 Å)", "Ir": "8 Y at 2.96 Å, 4 Ir at 3.47 Å and 2 Pd at 3.48 Å", "Pd1": "8 Y at 3.03 Å and 6 Pd (4 at 3.47 and 2 at 3.51 Å)", "Pd2": "8 Y (4 at 3.01 and 4 at 3.05 Å), 5 Pd (4 at 3.47 and 1 at 3.51 Å) and 1 Ir at 3.48 Å"}, "lowest_mixture_of_other_formulas": [{"formula": "YPd", "space_group": "Cmcm", "share_of_atoms": 0.5, "formation_energy_eV_per_atom": -0.921, "structure_is_from": "the Materials Project"}, {"formula": "Y2IrPd", "space_group": "Fm-3m", "share_of_atoms": 0.5, "formation_energy_eV_per_atom": -0.924, "structure_is_from": "the Materials Project"}], "energy_above_that_mixture_meV_per_atom": 29}, "structure": {"cell": {"a": 3.467, "c": 13.992}, "sites": [["Y", "2g", 0, 0, 0.1192], ["Y", "2g", 0, 0, 0.3733], ["Ir", "1c", 0.5, 0.5, 0], ["Pd", "1d", 0.5, 0.5, 0.5], ["Pd", "2h", 0.5, 0.5, 0.2488]], "relaxed_in": "r²SCAN", "before_relaxation": {"source": "a calculated one from the Alexandria database", "space_group": "P4/mmm", "cell": {"a": 3.497, "c": 14.02}, "sites": [["Y", "2g", 0, 0, 0.1178], ["Y", "2g", 0, 0, 0.3737], ["Ir", "1c", 0.5, 0.5, 0], ["Pd", "1d", 0.5, 0.5, 0.5], ["Pd", "2h", 0.5, 0.5, 0.249]]}}, "notes_on_the_results": {"notes": ["No lower state came from starting with parallel or opposed spins."]}, "run_times": {"relaxation_and_ground_state": ["The learned potential PET-MAD, first guess at the structure, which DFT may not use (8 atoms): 13 s on 4 vCPUs (AMD EPYC).", "r²SCAN single point, 11 runs: from 10 s (8 atoms, 50 k-points, spin-polarised) to 32 s (16 atoms, 100 k-points, spin-polarised, light settings) on 4 vCPUs (AMD EPYC), summing to 3.6 min.", "r²SCAN single point (16 atoms, 128 k-points, spin-polarised, light settings): 15 s on 16 vCPUs (AMD EPYC).", "r²SCAN relaxation (8 atoms, 256 k-points, 5 steps): 20 s on 4 vCPUs (AMD EPYC).", "r²SCAN single point with band energies (8 atoms, 256 k-points, bands at 141 k-points): 19 s on 4 vCPUs (AMD EPYC).", "r²SCAN single point with density of states (8 atoms, 144 k-points, 1,152-point k-mesh for the density of states): 19 s on 4 vCPUs (AMD EPYC).", "r²SCAN+SOC single point with density of states (8 atoms, 144 k-points, 1,152-point k-mesh for the density of states): 19 s on 16 vCPUs (AMD EPYC).", "Together these used 28 vCPU-minutes."]}}